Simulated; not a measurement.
{"formula": "CdSnF6", "space_group": "R-3", "property": "point defect", "of": {"defect": "F vacancy"}, "method": {"name": "HSE06 supercell at one k-point, with the atoms held where r²SCAN left them after a search in PBEsol, and corrected for its size", "program": "VASP 6.6.1, with our DFT code for the band gap and the permittivities, and pydefect 0.10.1 for the correction", "known_error": "Seven anion vacancies' levels were 0.5 eV from measured ones on average."}, "notes": ["Charges from +1 to −1 were calculated, in a supercell of 48 atoms whose images lie 9.5 Å apart. There, at one mean-value k-point, away from Γ, VASP relaxed seven defect structures with PBEsol, and then, with r²SCAN, the best at each charge that the defect held. A relaxation stops, often at its first step in the second functional, once it is predicted to gain under 4 meV more in the first or 8 meV in the second, and that gain is counted. One that runs out of steps may have up to 50 meV left. The size correction (after Kumagai and Oba) uses a static permittivity of 5.4 to 6.0 by axis.", "VASP then ran HSE06 on three of the defect's structures and on the perfect cell, with the atoms held. Those are the states that were stable in r²SCAN or might become so, and the hybrid hasn't tested any other charge. The valence-band top is the perfect cell's highest level, moved by r²SCAN's step from its k-point to the true top, and the gap of 6.3 eV is HSE06's by our DFT code. These values leave out spin–orbit coupling, which hardly changes the ground state's gap.", "The remaining notes are on the crystal's structure and ground state.", "The gap of a halide in r²SCAN is typically 25 to 35% too narrow, by our tests."], "caution": "Some of these results are doubtful; see the notes after them.", "structure": {"cell": {"a": 5.287, "c": 14.849}, "sites": [["Cd", "3a", 0, 0, 0], ["Sn", "3b", 0, 0, 0.5], ["F", "18f", 0.0158, 0.3109, 0.5775]], "relaxed_in": "r²SCAN", "starting_structure": "a calculated one from the Materials Project"}, "values": {"host_band_gap_eV": 6.25, "stable_charges": [1, -1], "transition_levels": [{"charges": "+1/-1", "above_valence_band_eV": 4.93, "below_conduction_band_eV": 1.32}]}, "ground_state": {"method": "r²SCAN", "program": "our DFT code", "energy_above_hull_meV_per_atom": 0, "magnetic_order": "none"}, "notes_on_the_results": {"notes": ["As the Fermi level rises through the gap, the defect's charge goes from +1 to −1. (+1/−1) lies 4.93 eV above the valence-band top and 1.32 eV below the conduction-band bottom. It takes more than one electron at once (negative U), and there the charge 0 lies 0.19 eV higher.", "Counting from the valence-band top, the study from r²SCAN's energies, in the same gap, has (+1/−1) at 4.82 eV.", "At a charge of +1, its nearest Sn (at first 1.97 Å away) moves about 0.4 Å outwards, and its nearest Cd (at first 2.23 Å away) moves about 0.35 Å outwards. At a charge of −1, its nearest Sn (at first 1.97 Å away) moves about 0.5 Å inwards, and its nearest Cd (at first 2.23 Å away) moves about 0.6 Å inwards.", "HSE06 often makes so wide a gap too narrow, by a few tenths of an eV or, in the widest, by over 2 eV, so levels may lie further from one edge or both than is given, and one just inside the true gap may be missed."]}, "run_times": {"this_property": ["Our DFT code, r²SCAN single point (8 atoms, 98 k-points): 4 s on 4 vCPUs (AMD EPYC 9R45).", "Our DFT code, HSE06 single point with band energies (8 atoms, 50 k-points, bands at 1 k-point): 19 s on 16 vCPUs (AMD EPYC).", "Our DFT code, r²SCAN single point with band energies (8 atoms, 196 k-points, bands at 4 k-points): 7 s on 4 vCPUs (Intel Xeon).", "Our DFT code, r²SCAN DFPT Γ-point phonons, permittivity and Born charges with their ground state (8 atoms, 98 k-points, further k-points of its own for the field's response): 18 s on 16 vCPUs (AMD EPYC).", "pydefect, finite-size charge corrections, 8 runs: 2 to 4 s each on 4 vCPUs (AMD EPYC), summing to 19 s.", "Its runs, timed or not, include those on the perfect crystal, and the semilocal search for the defect's structures."]}}